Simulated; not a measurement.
{"formula": "BaInSn", "space_group": "Imm2", "property": "plasma frequency and Fermi velocity", "method": {"name": "r²SCAN", "program": "The DFT code and BoltzTraP2 26.3.1", "known_error": "In our tests on 28 metals, its plasma frequencies missed the measured ones by 13% in the median and were mostly too high, most of all in the magnets Fe and FeSn, at 1.7 and 2.6 times the measured."}, "notes": ["BoltzTraP2 interpolated the bands from 450 irreducible k-points. The sums over the Fermi surface are at 300 K, without spin–orbit coupling. The plasma frequency is Drude's, unscreened. All electrons are taken to have one mean free path λ, which isn't calculated. Correlations that make electrons heavier are left out."], "caution": "Some of these results are doubtful; see the notes after them.", "structure": {"cell": {"a": 4.891, "b": 10.005, "c": 8.531}, "sites": [["Ba", "2a", 0, 0, 0], ["Ba", "2b", 0, 0.5, 0.049], ["In", "4d", 0, 0.1859, 0.3472], ["Sn", "4d", 0, 0.249, 0.6813]], "relaxed_in": "r²SCAN", "starting_structure": "a calculated one from the Alexandria database"}, "values": {"plasma_frequency_eV": 1.37, "rms_fermi_velocity_1e5_m_per_s": 4.78, "resistivity_times_mean_free_path_1e-16_ohm_m2": 133, "lowest_plasma_frequency_eV": 1.14, "highest_plasma_frequency_eV": 1.56, "resistivity_times_mean_free_path_along_best_axis_1e-16_ohm_m2": 108, "resistivity_times_mean_free_path_along_worst_axis_1e-16_ohm_m2": 160}, "ground_state": {"method": "r²SCAN", "program": "dft", "energy_above_hull_meV_per_atom": 31, "magnetic_order": "none"}, "notes_on_the_results": {"notes": ["The plasma frequency is 1.56 eV along a, 1.36 along c and 1.14 along b, with a root mean square of 1.37. On their own k-mesh, these sums have 0.11 states per eV and atom at the Fermi level.", "The resistivity times λ is 108 × 10⁻¹⁶ Ω m² along a, 141 along c and 160 along b, with a harmonic mean of 133.", "In this method it has few carriers, whose number rests on a slight overlap of the bands, so these figures are only rough.", "The remaining notes are on the crystal's structure and ground state.", "The crystal lies 31 meV per atom above another structure of this formula, one from OQMD in space group P6_3/mmc."]}, "run_times": {"this_property": ["r²SCAN single point with band energies (6 atoms, 256 k-points, bands at 71 k-points): 36 s on 4 vCPUs (Intel Xeon).", "r²SCAN single point with band energies, 4 runs (6 atoms, 256 k-points): from 7 s (bands at 200 k-points) to 35 s (bands at 450 k-points) on 16 vCPUs, summing to 84 s.", "BoltzTraP2, band interpolation and Boltzmann transport, 3 runs (6 atoms, 3 bands): from 6 s (200 irreducible k-points) to 9 s (450 irreducible k-points) on 4 vCPUs (AMD EPYC), summing to 22 s.", "Together these used 26 vCPU-minutes."]}}